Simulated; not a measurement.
{"formula": "Sc2Rh2O7", "space_group": "Fd-3m", "property": "relaxed structure and formation energy", "method": {"name": "r²SCAN", "program": "dft", "known_error": "On oxides and halides in our tests, it missed measured formation enthalpies by 0.07 eV per atom and volumes by 1% on average. Its competing phases and elements may have used any of our builds. Put on one zero, their energies agreed within 0.13 meV per atom in nine of ten, but about one magnetic run in fifty ended in another state."}, "notes": ["A learned potential took the relaxation's first steps, and DFT finished it. No distortion of lower symmetry was looked for, except any that an order of spins or orbitals brings, so the crystal may be unstable against one.", "The hull is built from a list of measured and predicted phases of these elements, in the same method. Most of those were relaxed by a learned potential and then loosely by DFT, which in a few left the potential's cell as it was.", "In our tests the cohesive energies of 22 transition metals missed by 0.4 eV per atom on average, and a compound carries its elements' errors in proportion.", "The states at the Fermi level are averaged over about 0.1 eV.", "A label such as O1 counts that element's sites, in the structure's order.", "The formation energy is relative to hcp Sc (ferromagnetic in r²SCAN, unlike the real metal; the moments lower that metal by about 40 meV per Sc atom), fcc Rh and O₂ molecules.", "Our list of phases has no other structure of this formula, so none was compared.", "Without a U, r²SCAN can turn an insulating oxide or halide with moments into a metal.", "The calculation leaves out spin–orbit coupling, which is strong on Rh, and can change or remove the moments, and with them the order and any gap.", "r²SCAN can give a metal moments that are too large, or that the real one lacks, and can choose the wrong order."], "caution": "Some of these results are doubtful; see the notes after them.", "values": {"formation_energy_eV_per_atom": -2.203, "energy_above_hull_meV_per_atom": 71, "cohesive_energy_eV_per_atom": 5.73, "band_gap_eV": 0.0, "states_at_fermi_level_per_eV_per_atom": 0.25, "unenhanced_sommerfeld_coefficient_mJ_per_K2_per_mol_of_atoms": 0.6, "density_g_per_cm3": 5.75, "volume_Å3_per_atom": 10.7, "magnetic_order": "ferromagnetic", "kind_of_order_is_decided_in_this_method": true, "net_moment_μB_per_formula_unit": 2.0, "dimensions_of_bonding": 3, "is_polar": false, "nearest_neighbours_Å": {"Rh–O": 1.96, "Sc–O": 2.12}, "neighbours": {"Sc": "8 O (2 at 2.12 and 6 at 2.31 Å) [distorted ScO₈ cube]", "Rh": "6 O at 1.96 Å [RhO₆ octahedron, angles 79 to 101°]", "O1": "4 Sc at 2.12 Å", "O2": "2 Rh at 1.96 Å (124° apart) and 2 Sc at 2.31 Å"}, "shortest_distances_of_other_pairs_Å": {"Sc–Sc": 3.47, "Sc–Rh": 3.47, "Rh–Rh": 3.47}, "lowest_mixture_of_other_formulas": [{"formula": "RhO2", "space_group": "P4_2/mnm", "share_of_atoms": 0.545, "formation_energy_eV_per_atom": -0.956, "structure_is_from": "the Materials Project"}, {"formula": "Sc2O3", "space_group": "Ia-3", "share_of_atoms": 0.455, "formation_energy_eV_per_atom": -3.857, "structure_is_from": "the Materials Project"}], "energy_above_that_mixture_meV_per_atom": 71}, "structure": {"origin_choice": 2, "cell": {"a": 9.801}, "sites": [["Sc", "16c", 0, 0, 0], ["Rh", "16d", 0.5, 0.5, 0.5], ["O", "8a", 0.125, 0.125, 0.125], ["O", "48f", 0.4065, 0.125, 0.125]], "relaxed_in": "r²SCAN", "before_relaxation": {"source": "a calculated one from the Alexandria database", "space_group": "Fd-3m", "origin_choice": 2, "cell": {"a": 9.918}, "sites": [["Sc", "16c", 0, 0, 0], ["Rh", "16d", 0.5, 0.5, 0.5], ["O", "8a", 0.125, 0.125, 0.125], ["O", "48f", 0.4052, 0.125, 0.125]]}}, "notes_on_the_results": {"notes": ["Through its 8 O, Sc shares edges with 6 Sc and 6 Rh. Through its 6 O, Rh shares edges with 6 Sc, and corners with 6 Rh (Rh–O–Rh 124°).", "The Rh ions lie on a symmetry axis and, by a rough count from the net moment, may have their d level partly filled, and no run started from a Jahn–Teller distortion that alternates from ion to ion. So r²SCAN could have missed a gap that needs such a distortion, or an order of the orbitals or charges."]}, "run_times": {"relaxation_and_ground_state": ["The learned potential PET-MAD, first guess at the structure, which DFT may not use (22 atoms): 13 s on 4 vCPUs (AMD EPYC).", "r²SCAN single point, 4 runs (22 atoms): from 8 s (5×5×5 k-mesh, light settings) to 16 s (128 k-points, spin-polarised, light settings) on 4 vCPUs (AMD EPYC), summing to 47 s.", "r²SCAN single point, 8 runs (spin-polarised): from 9 s (22 atoms, 7×7×7 k-mesh) to 72 s (44 atoms, 256 k-points) on 16 vCPUs (AMD EPYC), summing to 3.9 min.", "r²SCAN relaxation, 3 runs (spin-polarised): from 14 s (22 atoms, 6×6×6 k-mesh, 5 steps) to 48 s (44 atoms, 96 k-points, 7 steps) on 16 vCPUs (AMD EPYC), summing to 1.7 min.", "r²SCAN single point with band energies, 2 runs (22 atoms, 8×8×8 k-mesh, spin-polarised): 12 s (bands at 6 k-points) and 16 s (bands at 45 k-points) on 16 vCPUs (AMD EPYC).", "Together these used 1.7 vCPU-hours."]}}